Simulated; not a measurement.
{"material": "amorphous SiO₂/largely crystalline HfO₂ with an oxide layer of 50% La and 50% Pa", "family": "dipole layers between amorphous silica and largely crystalline hafnia", "design": {"dopant": "La", "codopant": "Pa", "share": 50}, "added_cations_1e14_per_cm2": {"La": 3.63, "Pa": 3.63}, "method": "Learned potentials made this structure. NEP89 quenched the two films, and PET-MAD relaxed them, and then, with every mass set to 25 u, melted the middle of the stack at 5000 K, held it at 3200 K for 4.5 ps, cooled it to 1400 K in 9 ps and then to 100 K, and relaxed it. r²SCAN at 500 eV (PAW, Γ point, dipole correction) then relaxed it for up to 12 steps, towards 0.12 eV/Å. Atoms tagged 0 stayed where the potentials put them, and those tagged 2 moved as one body. The undoped stacks' and crystalline oxides' values were calculated beforehand in the DFT code, with the same PAW files. A threshold shift is the vacuum step of a blank, which is the same stack with a layer of HfO₂, less this stack's.", "check_against_measurements": "This method missed its check: for six elements, differences between mean shifts were 0.32 V off, where 0.25 was allowed and predicting no change gives 0.44. That supports a large change's direction, and not its size. The other quantities are unchecked. No measured shift was compared for Pa.", "limits": "There is no silicon channel, gate metal or fixed charge, and the layer was put at the interface by hand. The potentials have no explicit long-range electrostatics. PET-MAD's energies favour large dipoles more than r²SCAN's do, so it probably exaggerates differences between layers. The slab's free faces can set its gap. The melt's height is fixed by an assumed volume for each oxide, which the added thickness mostly repeats.", "note": "This is one small glass. Its step scatters from glass to glass by 0.6 to 1.2 V, depending on the layer, so only the mean of many is a prediction. A state's shares are as the DFT code divides it among the atoms, and another division would give other shares.", "zero_of_the_shifts": "The blank only adds HfO₂ to HfO₂, which should shift nothing, yet its vacuum step lies 0.26 ± 0.05 V from that of the stack with no layer, for an unknown cause. So the zero of these shifts is unsure by about that much, and those from the blank were mostly more negative than the measured ones.", "threshold_shift_of_all_cells_V": {"mean": -0.387, "standard_error": 0.07, "cells": 128, "mean_from_the_stack_with_no_layer": -0.122}, "r2SCAN": {"vacuum_step_hafnia_less_silica_eV": -1.018, "slab_gap_eV": 3.178, "highest_filled_state_shares": {"Si": 0.0, "O": 0.91, "Hf": 0.03, "La": 0.01, "Pa": 0.05}, "lowest_empty_state_shares": {"Si": 0.0, "O": 0.1, "Hf": 0.0, "La": 0.0, "Pa": 0.9}, "threshold_shift_V": -0.491, "largest_force_left_eV_per_angstrom": 0.095, "dopants": {"La": {"effective_coordination_number": 6.06, "oxygen_bond_angstrom": 2.464, "share_of_its_oxygens_on_Si": 0.32, "share_of_its_oxygens_on_Hf": 0.76}, "Pa": {"effective_coordination_number": 5.39, "oxygen_bond_angstrom": 2.186, "share_of_its_oxygens_on_Si": 0.09, "share_of_its_oxygens_on_Hf": 0.82}}, "Si_O_Si_bridges": 40, "oxygens_on_one_Si": 16, "O_O_bonds": 0}, "structure_from_the_learned_potentials": {"cell_angstrom": [10.5, 10.5, 30.0], "elements": "Si O O O O O O Si O Si O O Si O Si Si O O O O O O O Si O Si Si Si O Si O O Si O Si O O O Si Si O O O O O O Si Si O O O O O O Si Si O O O O O Si Si O O O O Si O Si O Si O Hf Hf O Hf Hf Hf O O Hf Hf O O Hf Hf O Hf O O O O O O O Hf O Hf Hf O O O Hf O O O O O O Hf O O Hf O O O Hf O O O Hf O O O Hf O Hf O O O O O O O Hf Hf O Hf Hf O O O O O O O La O O Pa O La O O Pa Pa O Pa O O O O O O O La La", "tags": "000101010101000101100110101010011100000101101001111000110010110010111110122221212221221211212122211112212211221111111222222112211121212112212111111111111111111111111111", "positions_angstrom": [[4.192, 7.309, 6.481], [10.113, 2.678, 7.157], [5.676, 0.878, 5.359], [1.718, 8.745, 16.706], [7.445, 2.252, 6.865], [4.192, 8.39, 12.789], [2.158, 2.069, 6.636], [3.716, 8.678, 11.309], [2.629, 6.923, 6.254], [2.008, 0.112, 9.945], [1.363, 6.406, 8.582], [1.41, 9.268, 9.196], [7.486, 5.762, 8.816], [6.693, 7.176, 8.702], [5.198, 10.013, 6.178], [8.423, 0.265, 10.046], [8.448, 8.192, 6.615], [7.715, 5.381, 10.354], [6.109, 6.284, 12.25], [10.499, 6.681, 6.214], [5.989, 3.708, 5.491], [3.152, 2.691, 11.173], [0.004, 7.508, 10.453], [3.377, 1.341, 7.431], [9.481, 9.944, 11.121], [1.363, 6.176, 6.954], [2.687, 9.535, 17.7], [5.959, 2.256, 6.241], [2.951, 10.102, 11.162], [1.162, 3.162, 7.317], [6.44, 9.789, 7.199], [2.895, 2.78, 13.999], [1.403, 7.662, 9.656], [0.99, 1.258, 10.544], [8.837, 1.728, 7.462], [5.156, 6.067, 6.122], [8.263, 9.516, 9.018], [6.666, 4.734, 7.861], [5.213, 7.354, 9.319], [7.686, 5.99, 11.873], [4.788, 8.552, 5.575], [5.439, 1.013, 12.987], [4.763, 5.96, 10.026], [4.737, 2.256, 7.341], [7.286, 0.64, 11.126], [1.644, 3.34, 8.873], [6.424, 5.077, 6.267], [7.018, 0.8, 12.757], [7.612, 10.123, 13.71], [10.453, 10.41, 15.675], [0.255, 5.926, 13.582], [8.926, 6.031, 8.132], [8.643, 1.626, 9.069], [3.774, 10.405, 6.847], [0.115, 8.984, 16.453], [5.001, 5.315, 11.496], [4.245, 7.67, 8.079], [7.83, 5.786, 5.767], [5.033, 8.593, 10.337], [1.404, 4.589, 6.631], [8.362, 7.481, 11.865], [9.675, 8.336, 11.538], [8.938, 6.659, 6.622], [8.978, 0.225, 6.85], [6.65, 1.466, 16.713], [2.813, 1.052, 8.929], [2.635, 7.567, 10.713], [1.701, 2.818, 10.477], [0.861, 3.72, 11.544], [0.602, 7.418, 14.056], [3.748, 5.355, 12.575], [8.029, 9.513, 7.407], [0.716, 6.194, 17.767], [9.469, 1.593, 24.214], [4.221, 9.427, 23.113], [0.722, 7.988, 24.638], [5.97, 1.592, 24.215], [2.363, 3.307, 20.104], [9.469, 6.843, 24.213], [4.224, 9.559, 17.247], [2.471, 8.31, 22.821], [7.719, 9.43, 23.116], [2.471, 6.84, 24.21], [8.405, 9.526, 20.599], [0.717, 5.547, 24.58], [0.72, 4.176, 23.112], [9.437, 5.114, 20.365], [7.715, 5.549, 24.587], [2.338, 0.12, 20.381], [6.81, 8.48, 17.528], [7.721, 2.742, 24.64], [6.407, 4.745, 18.001], [5.97, 3.062, 22.825], [2.17, 7.574, 14.272], [7.721, 7.991, 24.641], [4.22, 7.988, 24.639], [7.719, 4.179, 23.114], [0.924, 1.684, 20.431], [5.029, 8.523, 19.18], [5.64, 1.083, 20.609], [7.61, 4.564, 20.894], [2.47, 3.06, 22.82], [4.218, 2.739, 24.639], [4.038, 6.844, 14.045], [7.715, 0.3, 24.589], [9.458, 0.34, 22.629], [3.612, 1.72, 20.425], [5.492, 7.391, 15.283], [0.723, 2.738, 24.638], [2.466, 0.336, 22.628], [8.451, 8.197, 19.073], [9.231, 1.313, 18.512], [6.68, 7.313, 19.844], [6.508, 6.523, 16.884], [9.785, 9.012, 17.814], [4.292, 7.064, 20.62], [7.814, 5.532, 15.574], [0.721, 9.426, 23.112], [9.469, 8.314, 22.825], [5.965, 0.339, 22.629], [0.717, 0.297, 24.582], [4.22, 4.177, 23.112], [2.467, 5.585, 22.627], [7.709, 1.677, 20.698], [8.283, 4.925, 12.887], [5.97, 6.84, 24.214], [5.964, 5.588, 22.627], [9.408, 0.745, 20.485], [0.806, 9.463, 21.014], [8.719, 3.282, 16.252], [4.221, 0.297, 24.584], [2.122, 3.237, 18.11], [5.971, 8.313, 22.825], [9.428, 4.147, 18.578], [9.458, 5.589, 22.628], [4.503, 2.758, 12.749], [9.507, 5.224, 16.816], [9.47, 3.064, 22.825], [2.47, 1.59, 24.212], [7.632, 3.794, 14.387], [4.22, 5.546, 24.583], [3.274, 5.352, 15.328], [5.759, 2.706, 19.388], [0.749, 4.415, 20.968], [4.233, 9.765, 20.98], [7.988, 2.046, 13.258], [5.746, 3.614, 14.197], [9.938, 0.557, 13.488], [2.775, 5.29, 19.362], [9.781, 6.995, 20.112], [1.394, 4.096, 13.659], [4.708, 6.722, 17.991], [1.86, 7.036, 20.605], [10.245, 7.736, 15.43], [0.781, 4.374, 15.972], [7.439, 2.668, 18.168], [5.54, 5.448, 20.094], [0.154, 2.491, 14.283], [2.475, 5.357, 17.242], [0.047, 8.533, 12.932], [5.552, 3.831, 11.428], [2.016, 0.4, 18.242], [4.149, 4.14, 21.044], [2.816, 8.719, 19.138], [6.028, 10.302, 19.24], [8.4, 6.541, 17.831], [6.128, 9.931, 15.845], [0.415, 2.022, 16.97]]}, "structure_after_r2SCAN": {"cell_angstrom": [10.5, 10.5, 30.0], "elements": "Si O O O O O O Si O Si O O Si O Si Si O O O O O O O Si O Si Si Si O Si O O Si O Si O O O Si Si O O O O O O Si Si O O O O O O Si Si O O O O O Si Si O O O O Si O Si O Si O Hf Hf O Hf Hf Hf O O Hf Hf O O Hf Hf O Hf O O O O O O O Hf O Hf Hf O O O Hf O O O O O O Hf O O Hf O O O Hf O O O Hf O O O Hf O Hf O O O O O O O Hf Hf O Hf Hf O O O O O O O La O O Pa O La O O Pa Pa O Pa O O O O O O O La La", "tags": "000101010101000101100110101010011100000101101001111000110010110010111110122221212221221211212122211112212211221111111222222112211121212112212111111111111111111111111111", "positions_angstrom": [[4.192, 7.309, 6.481], [10.113, 2.678, 7.157], [5.676, 0.878, 5.359], [1.535, 8.785, 16.414], [7.445, 2.252, 6.865], [4.102, 8.416, 12.768], [2.158, 2.069, 6.636], [3.664, 8.682, 11.275], [2.629, 6.923, 6.254], [1.98, 0.1, 9.899], [1.363, 6.406, 8.582], [1.408, 9.262, 9.135], [7.486, 5.762, 8.816], [6.693, 7.176, 8.702], [5.198, 10.013, 6.178], [8.356, 0.286, 10.012], [8.448, 8.192, 6.615], [7.704, 5.383, 10.349], [6.029, 6.258, 12.171], [10.499, 6.681, 6.214], [5.989, 3.708, 5.491], [3.073, 2.692, 11.138], [-0.075, 7.566, 10.373], [3.377, 1.341, 7.431], [9.404, 9.999, 11.084], [1.363, 6.176, 6.954], [2.462, 9.681, 17.357], [5.959, 2.256, 6.241], [2.913, 10.109, 11.127], [1.162, 3.162, 7.317], [6.44, 9.789, 7.199], [2.762, 2.78, 13.874], [1.36, 7.672, 9.633], [0.937, 1.223, 10.487], [8.837, 1.728, 7.462], [5.156, 6.067, 6.122], [8.263, 9.516, 9.018], [6.666, 4.734, 7.861], [5.213, 7.354, 9.319], [7.636, 6.05, 11.837], [4.788, 8.552, 5.575], [5.371, 1.03, 12.976], [4.742, 5.932, 9.943], [4.737, 2.256, 7.341], [7.163, 0.67, 11.02], [1.644, 3.34, 8.873], [6.424, 5.077, 6.267], [6.945, 0.866, 12.644], [7.596, 10.2, 13.556], [10.289, 10.45, 15.427], [0.224, 6.005, 13.193], [8.926, 6.031, 8.132], [8.643, 1.626, 9.069], [3.774, 10.405, 6.847], [-0.073, 9.023, 16.186], [4.97, 5.244, 11.383], [4.245, 7.67, 8.079], [7.83, 5.786, 5.767], [5.005, 8.58, 10.343], [1.404, 4.589, 6.631], [8.285, 7.552, 11.814], [9.609, 8.391, 11.472], [8.938, 6.659, 6.622], [8.978, 0.225, 6.85], [6.495, 1.587, 16.314], [2.813, 1.052, 8.929], [2.575, 7.568, 10.708], [1.629, 2.788, 10.444], [0.718, 3.638, 11.49], [0.532, 7.425, 13.869], [3.678, 5.284, 12.414], [8.029, 9.513, 7.407], [0.459, 6.286, 17.734], [9.083, 1.895, 23.809], [3.835, 9.728, 22.708], [0.336, 8.289, 24.232], [5.584, 1.893, 23.81], [2.045, 3.595, 19.764], [9.083, 7.144, 23.808], [4.01, 9.654, 16.962], [2.085, 8.612, 22.416], [7.332, 9.731, 22.711], [2.084, 7.141, 23.805], [8.017, 9.778, 20.272], [0.33, 5.849, 24.175], [0.334, 4.478, 22.706], [9.045, 5.429, 19.871], [7.329, 5.851, 24.182], [1.976, 0.384, 19.974], [6.869, 8.605, 17.085], [7.335, 3.043, 24.235], [6.146, 4.913, 17.794], [5.584, 3.364, 22.42], [2.09, 7.479, 14.214], [7.335, 8.293, 24.236], [3.833, 8.29, 24.234], [7.332, 4.481, 22.709], [0.586, 1.961, 19.893], [4.688, 8.76, 18.951], [5.259, 1.307, 20.195], [7.258, 4.844, 20.501], [2.084, 3.361, 22.414], [3.832, 3.04, 24.234], [3.966, 6.768, 13.876], [7.329, 0.602, 24.184], [9.072, 0.642, 22.224], [3.238, 1.96, 20.049], [5.343, 7.383, 15.102], [0.336, 3.04, 24.233], [2.079, 0.637, 22.223], [8.207, 8.414, 18.816], [8.897, 1.323, 18.119], [6.36, 7.575, 19.458], [6.343, 6.672, 16.727], [9.638, 9.033, 17.559], [3.988, 7.325, 20.339], [7.658, 5.705, 15.452], [0.334, 9.728, 22.707], [9.082, 8.616, 22.42], [5.579, 0.641, 22.224], [0.33, 0.599, 24.177], [3.834, 4.479, 22.707], [2.08, 5.887, 22.222], [7.365, 1.934, 20.164], [8.247, 5.016, 12.867], [5.584, 7.141, 23.808], [5.578, 5.89, 22.222], [9.111, 0.946, 20.107], [0.351, 9.864, 20.594], [8.539, 3.411, 15.999], [3.834, 0.598, 24.179], [1.886, 3.522, 17.76], [5.585, 8.614, 22.42], [9.204, 4.105, 18.291], [9.071, 5.891, 22.223], [4.415, 2.772, 12.702], [9.297, 5.336, 16.638], [9.083, 3.366, 22.42], [2.084, 1.892, 23.807], [7.479, 3.864, 14.266], [3.833, 5.848, 24.178], [3.149, 5.271, 15.124], [5.335, 2.79, 18.851], [0.388, 4.737, 20.533], [3.887, 10.051, 20.584], [7.856, 2.16, 13.105], [5.579, 3.749, 14.097], [9.91, 0.71, 13.302], [2.638, 5.522, 19.023], [9.539, 7.332, 19.946], [1.326, 4.171, 13.523], [4.482, 6.952, 17.73], [1.45, 7.228, 20.204], [10.097, 7.715, 15.21], [0.567, 4.73, 15.686], [7.136, 2.741, 17.89], [5.182, 5.701, 19.74], [0.092, 2.607, 14.228], [2.227, 5.603, 16.949], [0.045, 8.623, 12.813], [5.514, 3.759, 11.33], [1.802, 0.589, 17.788], [3.845, 4.333, 20.681], [2.473, 8.956, 18.84], [5.748, 10.479, 18.889], [8.232, 6.481, 17.944], [5.96, 10.027, 15.509], [0.162, 2.166, 16.8]]}, "run_times": ["melt and quench of 2 cells with the learned potential PET-MAD, 64 runs (168 atoms): 1,933 to 6,230 s each on 4 vCPUs (AMD EPYC, Intel Xeon).", "r²SCAN relaxation, 128 runs (168 atoms): 371 to 2,107 s each on 16 vCPUs (AMD EPYC, Intel Xeon).", "HSE06 single point, 4 runs (168 atoms): 621 to 896 s each on 16 vCPUs (AMD EPYC, Intel Xeon)."]}